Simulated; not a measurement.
{"formula": "Sr2TiO3F2", "space_group": "P4/nmm", "property": "point defect", "of": {"defect": "Sr on Ti's site"}, "method": {"name": "r²SCAN supercell at one k-point, searched from several starting structures in PBEsol, corrected for its size, and set against HSE06's band edges", "program": "VASP 6.6.1, with our DFT code for the band edges and the permittivity, and pydefect 0.10.1 for the correction"}, "notes": ["Charges from 0 to −2 were calculated, in a supercell of 128 atoms whose images lie 10.7 Å apart. There, at one mean-value k-point, away from Γ, VASP relaxed eight defect structures with PBEsol, and then, with r²SCAN, the best at each charge that the defect held. A relaxation stops, often at its first step in the second functional, once it is predicted to gain under 4 meV more in the first or 8 meV in the second, and that gain is counted. One that runs out of steps may have up to 50 meV left. The size correction (after Kumagai and Oba) uses a static permittivity of 10 to 22 by axis.", "Only the nearest neighbours are listed, so longer bonds may be left out.", "The remaining notes are on the crystal's structure and ground state.", "The gap in r²SCAN is typically 20 to 30% too narrow, by our tests."], "caution": "Some of these results are doubtful; see the notes after them.", "structure": {"origin_choice": 2, "cell": {"a": 3.778, "c": 15.694}, "sites": [["Sr", "2c", 0.25, 0.25, 0.0967], ["Sr", "2c", 0.25, 0.25, 0.3966], ["Ti", "2c", 0.25, 0.25, 0.7372], ["O", "2c", 0.25, 0.25, 0.8484], ["O", "4f", 0.75, 0.25, 0.2948], ["F", "2a", 0.75, 0.25, 0], ["F", "2c", 0.25, 0.25, 0.5566]], "relaxed_in": "r²SCAN", "starting_structure": "a calculated one from the Materials Cloud three-dimensional crystals database, as copied in the data set Massive Atomic Diversity"}, "values": {"stable_charges": null, "transition_levels": null, "formation_energy_with_fermi_level_at_valence_band_top_eV": null, "formation_energy_with_fermi_level_in_mid_gap_eV": null}, "ground_state": {"method": "r²SCAN", "program": "our DFT code", "energy_above_hull_meV_per_atom": 75, "magnetic_order": "none"}, "notes_on_the_results": {"notes": ["The band edges are HSE06's, by our DFT code, 4.0 eV apart. Aligned by the mean electrostatic potential, HSE06's valence-band top lies 0.73 eV below r²SCAN's, and its conduction-band bottom 0.52 eV above r²SCAN's, whose gap is 2.70 eV with the supercell's settings. Unless it is said below, a deep level stays put while those edges move, so its depth changes by that edge's shift.", "The defect's levels aren't settled, since at a charge of 0 and −1 a run didn't finish or didn't settle.", "The study goes on without counting those runs of the defect, so none of the numbers below is settled. That leaves no calculated state at a charge of 0, though one there may be stable. It may lie far lower, so any formation energy below may be far too high, and any charge beyond those that were calculated is a guess. As the Fermi level rises through the gap, the defect's charge goes from 0 to −1, then −2. (0/−1) isn't settled: at a charge of 0, a state that holds its hole may be missing. (−1/−2) lies 2.10 eV above the valence-band top and 1.86 eV below the conduction-band bottom: its hole traps itself on a single O (one with 5 Sr neighbours). That comes from the closed shell's own orbital, counted from the band edge, which avoids the self-interaction that spreads such a carrier. This level moves with that edge, so HSE06's shift is no part of its depth. It isn't known whether the defect can turn positive.", "At a charge of −2, it has 5 O at 2.26 to 2.33 Å, where Ti had 5 O at 1.75 to 1.95 Å. At a charge of −1 the defect has the trapped hole. 83% of its orbital is on one O, with 10% on one Sr nearby. The O's 5 bonds to Sr, of 2.26 to 2.59 Å, change by between −0.02 and +0.16 Å.", "Formation energy, not settled: 2.21 eV with the Fermi level in mid-gap (4.12 eV or less at the valence-band top and −1.63 eV at the conduction-band bottom), under the conditions of growth that favour the defect most, with chemical potentials, counted from the elements at 0 K, of −5.11 eV for Sr and −8.85 eV for Ti, in equilibrium with O₂ gas at 1000 K and 1 bar, solid SrTiO₃ from the Materials Project and solid Sr₄Ti₃O₁₀ from the Materials Project. Under the conditions that favour it least, it costs 5.17 eV more. Where the energy is below zero, the defect would form until it had moved the Fermi level. These energies put the crystal 75 meV per atom above its competing phases of other formulas, so it is taken as level with them, which narrows the chemical potentials' range or fixes them.", "At a charge of −1 the defect can capture an electron from the conduction-band bottom, which frees 1.86 eV. Its luminescence isn't settled, since its levels aren't, so these numbers are only for information. The atoms then move, by 3.7 amu^½ Å in mass-weighted distance, and give 1.07 eV to phonons, so the emission peaks at 0.79 eV. Of that relaxation, 0.37 eV is the correction for the cell's size, mostly for the ions' polarisation beyond it. The motion and its forces are only those within the cell. By the forces that set off that motion, the phonons' mean energy is 43 meV, and so the Huang–Rhys factor is 25. That makes the band 0.51 eV wide at half its height in the cold, and 0.61 eV at 300 K. The two states' parabolas cross 0.15 eV up, which is the classical barrier to capture without light. Any error in HSE06's gap passes into these energies.", "At a charge of 0, −1 and −2 at least one starting structure didn't settle, or rearranged the whole cell, and is left out."], "on_the_method": {"known_error": "This sort of defect wasn't checked systematically, but donors' levels deeper than 0.1 eV were 0.4 eV from measured ones on average, and anion vacancies' 0.6 eV; formation energies were 0.5 eV off for Schottky and Frenkel pairs, nearly all in halides, and a like calculation of neutral oxygen vacancies was 0.8 eV off."}}, "run_times": {"this_property": ["Our DFT code, r²SCAN single point (16 atoms, 36 k-points): 7 s on 4 vCPUs (AMD EPYC).", "Our DFT code, HSE06 single point with band energies (16 atoms, 36 k-points, bands at 2 k-points): 45 s on 16 vCPUs (AMD EPYC).", "Our DFT code, r²SCAN single point with band energies (16 atoms, 98 k-points, bands at 4 k-points): 12 s on 4 vCPUs (AMD EPYC).", "Our DFT code, r²SCAN DFPT Γ-point phonons, permittivity and Born charges with their ground state (16 atoms, 36 k-points, further k-points of its own for the field's response): 26 s on 16 vCPUs (AMD EPYC).", "pydefect, finite-size charge corrections, 11 runs: 2 to 7 s each on 4 vCPUs, summing to 52 s.", "Its runs, timed or not, include those on the perfect crystal, and any on an element, but not those behind its hull of competing phases."]}}